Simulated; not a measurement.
{"formula": "Cs4IrO5", "space_group": "I4", "property": "a calculation that gave no result", "of": {"calculation": "magnetocrystalline anisotropy", "settings": {"functional": "r2SCAN", "self-consistent": false}}, "method": {"name": "magnetocrystalline anisotropy, for the crystal as relaxed in r²SCAN", "program": "dft"}, "notes": ["The remaining notes are on the crystal's structure and ground state.", "With spin–orbit coupling a gap in r²SCAN is usually too narrow, so it needn't be nearer the real one than the gap without.", "The magnetic orders were compared without spin–orbit coupling, which is strong on Ir, and can change which is lowest.", "r²SCAN can choose the wrong magnetic order, or give one to a crystal that really has none."], "caution": "The crystal's structure or ground state is in some doubt; see the notes after the results.", "structure": {"cell": {"a": 8.867, "c": 5.894}, "sites": [["Cs", "8c", 0.1045, 0.2991, 0], ["Ir", "2a", 0, 0, 0.4554], ["O", "2a", 0, 0, 0.1421], ["O", "8c", 0.069, 0.2028, 0.5048]], "relaxed_in": "r²SCAN", "starting_structure": "a calculated one from the Alexandria database"}, "ground_state": {"method": "r²SCAN", "program": "dft", "energy_above_hull_meV_per_atom": 35, "magnetic_order": "antiferromagnetic"}, "notes_on_the_results": {"notes": ["The anisotropy is not settled, since the spins' response to spin–orbit coupling could not be solved in second variation. Self-consistent runs, which don't need that response, weren't made.", "The remaining notes are on the crystal's structure and ground state.", "Without a U, the gap in r²SCAN of a compound with moments on an open d shell can be several times too narrow."]}, "run_times": {"this_calculation": ["r²SCAN single point with force-theorem magnetic anisotropy, stopped by an error (20 atoms, 36 k-points, spin-polarised): 87 s on 16 vCPUs (Intel Xeon).", "r²SCAN single point (20 atoms, 36 k-points, spin-polarised): 37 s on 4 vCPUs (AMD EPYC).", "pymatgen, Ewald sums of magnetic dipoles: 1 s on 4 vCPUs (AMD EPYC).", "Together these used 26 vCPU-minutes."]}}